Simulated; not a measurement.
{"formula": "NiTiSnS3", "space_group": "P2_1/m", "property": "electric field gradients and quadrupole couplings", "method": {"name": "r²SCAN", "program": "our DFT code", "known_error": "In our tests on 74 crystals, 83 quadrupole couplings of various elements lay typically 10% from the measured ones, and within 25% four times in five, though small ones can be far off."}, "notes": ["The gradients are for atoms at rest. Vzz is the tensor's principal value of largest size. A coupling is the size of eQVzz/h, for the isotope's tabulated quadrupole moment Q (Stone, IAEA, INDC(NDS)-0833, 2021). A site's number counts its element's sites in the structure's order.", "Spin–orbit coupling is left out, which can move the gradients at and beside Sn. In our tests it moved some heavy elements' by next to nothing, and Bi's in Bi₂Se₃ by over half.", "The gradient at Ni is less sure than the known error says. In our repeats of gradients over 0.3 × 10²¹ V/m² that passed our other checks, our DFT code's and VASP's sizes differed by over a quarter at 17 of 48 sites of Ni and 12 of 44 of Ir, against 4% of all others."], "caution": "The crystal's structure or ground state is in some doubt; see the notes after the results.", "values": {"sites": {"Ni": {"Vzz_1e21_V_per_m2": 1.74, "asymmetry": 0.16, "isotope": "61Ni", "quadrupole_coupling_size_MHz": 6.83, "highest_NQR_line_MHz": 3.43}, "Ti": {"Vzz_1e21_V_per_m2": -1.9, "asymmetry": 0.35, "Vzz_axis": "at 31° to its shortest bond (to S)", "isotope": "49Ti", "quadrupole_coupling_size_MHz": 11.3, "highest_NQR_line_MHz": 2.4}, "Sn": {"Vzz_1e21_V_per_m2": -13.1, "asymmetry": 0.54}, "S1": {"Vzz_1e21_V_per_m2": 6.73, "asymmetry": 0.5, "isotope": "33S", "quadrupole_coupling_size_MHz": 11.3, "highest_NQR_line_MHz": 5.88}, "S2": {"Vzz_1e21_V_per_m2": -0.56, "asymmetry": 0.79, "isotope": "33S", "quadrupole_coupling_size_MHz": 0.937, "highest_NQR_line_MHz": 0.515}, "S3": {"Vzz_1e21_V_per_m2": 3.02, "asymmetry": 0.48, "isotope": "33S", "quadrupole_coupling_size_MHz": 5.06, "highest_NQR_line_MHz": 2.62}}}, "structure": {"cell": {"a": 7.473, "b": 3.529, "c": 9.169, "beta": 109.51}, "sites": [["Ni", "2e", 0.0557, 0.25, 0.1178], ["Ti", "2e", 0.6799, 0.25, 0.6569], ["Sn", "2e", 0.1988, 0.25, 0.8214], ["S", "2e", 0.0987, 0.25, 0.3667], ["S", "2e", 0.554, 0.25, 0.366], ["S", "2e", 0.7579, 0.25, 0.9308]], "relaxed_in": "r²SCAN", "starting_structure": "a calculated one from the Alexandria database"}, "ground_state": {"method": "r²SCAN", "program": "our DFT code", "energy_above_hull_meV_per_atom": 96, "magnetic_order": "none"}, "notes_on_the_results": {"notes": ["The remaining notes are on the crystal's structure and ground state.", "In r²SCAN, a gap as narrow as this crystal's is often half the real one, or less."]}, "run_times": {"this_property": ["Our DFT code, r²SCAN single point with electric field gradients (12 atoms, 180 k-points): 15 s on 4 vCPUs (AMD EPYC)."]}}